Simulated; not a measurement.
{"formula": "Ti3AlC2", "space_group": "P6_3/mmc", "property": "electric field gradients and quadrupole couplings", "method": {"name": "r²SCAN", "program": "dft", "known_error": "In our tests on 74 crystals, 83 quadrupole couplings of various elements lay typically 10% from the measured ones, and within 25% four times in five, though small ones can be far off."}, "notes": ["The gradients are for atoms at rest. Vzz is the tensor's principal value of largest size. A coupling is the size of eQVzz/h, for the isotope's tabulated quadrupole moment Q (Stone, IAEA, INDC(NDS)-0833, 2021). A site's number counts its element's sites in the structure's order."], "caution": "Some of these results are doubtful; see the notes after them.", "values": {"sites": {"Ti1": {"Vzz_1e21_V_per_m2": -0.4, "asymmetry": 0.0, "isotope": "49Ti", "quadrupole_coupling_size_MHz": 2.36, "highest_NQR_line_MHz": 0.506}, "Ti2": {"Vzz_1e21_V_per_m2": 2.73, "asymmetry": 0.0, "isotope": "49Ti", "quadrupole_coupling_size_MHz": 16.3, "highest_NQR_line_MHz": 3.5}, "Al": {"Vzz_1e21_V_per_m2": -4.38, "asymmetry": 0.0, "Vzz_axis": "along c", "isotope": "27Al", "quadrupole_coupling_size_MHz": 15.5, "highest_NQR_line_MHz": 4.66}, "C": {"Vzz_1e21_V_per_m2": 0.48, "asymmetry": 0.0}}}, "structure": {"cell": {"a": 3.069, "c": 18.631}, "sites": [["Ti", "2a", 0, 0, 0], ["Ti", "4f", "1/3", "2/3", 0.1271], ["Al", "2b", 0, 0, 0.25], ["C", "4f", "1/3", "2/3", 0.5694]], "relaxed_in": "r²SCAN", "starting_structure": "a calculated one from the Materials Project"}, "ground_state": {"method": "r²SCAN", "program": "dft", "energy_above_hull_meV_per_atom": 0, "magnetic_order": "none"}, "notes_on_the_results": {"notes": ["By Löwdin's projections, Al's p orbital along the axis of Vzz holds 1.05 electrons, and the two across it 0.69 each on average. These counts move charge from anions to cations, so they compare only between sites with like neighbours, and to about 0.03 electron. They can explain a change of tens of percent in a gradient, but no smaller one.", "At Ti1, Ti2 and C, a coarser mesh of k-points may change the gradient by up to a quarter, or by 0.04 × 10²¹ V/m² where it is small."]}, "run_times": {"this_property": ["r²SCAN single point with electric field gradients (12 atoms, 1,764 k-points): 5 s on 16 vCPUs (AMD EPYC).", "r²SCAN single point with electric field gradients (12 atoms, 768 k-points): 6 s on 4 vCPUs (AMD EPYC).", "r²SCAN single point (12 atoms, 768 k-points): 27 s on 4 vCPUs (Intel Xeon).", "Together these used 3.5 vCPU-minutes."]}}